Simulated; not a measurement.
{"formula": "CaAgGa2Al", "space_group": "I-4m2", "property": "relaxed structure and formation energy", "method": {"name": "r²SCAN", "program": "dft", "known_error": "On alloys and other crystals with few anions or none in our tests, it missed measured formation enthalpies by 0.05 eV per atom and volumes by 1.5% on average. Its competing phases and elements may have used one too. Put on one zero, their energies agreed within 0.13 meV per atom in nine of ten, but about one magnetic run in fifty ended in another state."}, "notes": ["A learned potential took the relaxation's first steps, and DFT finished it. No distortion of lower symmetry was looked for, except any that an order of spins or orbitals brings, so the crystal may be unstable against one.", "The hull is built from a list of measured and predicted phases of these elements, in the same method. Most of those were relaxed by a learned potential and then loosely by DFT, which in a few left the potential's cell as it was.", "In our tests the cohesive energies of 22 transition metals missed by 0.4 eV per atom on average, and a compound carries its elements' errors in proportion.", "The states at the Fermi level are averaged over about 0.1 eV.", "The formation energy is relative to fcc Ca, fcc Ag, α-Ga and fcc Al.", "Our list of phases has no other structure of this formula, so none was compared."], "values": {"formation_energy_eV_per_atom": -0.4, "energy_above_hull_meV_per_atom": 0, "cohesive_energy_eV_per_atom": 3.24, "band_gap_eV": 0.0, "states_at_fermi_level_per_eV_per_atom": 0.35, "unenhanced_sommerfeld_coefficient_mJ_per_K2_per_mol_of_atoms": 0.83, "density_g_per_cm3": 5.25, "volume_Å3_per_atom": 19.87, "magnetic_order": "none", "dimensions_of_bonding": 3, "is_polar": false, "nearest_neighbours_Å": {"Ga–Ga": 2.46, "Ag–Ga": 2.62, "Ga–Al": 2.62, "Ca–Ga": 3.23}, "neighbours": {"Ca": "8 Ga at 3.23 Å, 4 Ag at 3.50 Å and 4 Al at 3.50 Å", "Ag": "4 Ga at 2.62 Å, 4 Al at 2.98 Å and 4 Ca at 3.50 Å [distorted cuboctahedron]", "Ga": "1 Ga at 2.46 Å, 2 Ag at 2.62 Å, 2 Al at 2.62 Å and 4 Ca at 3.23 Å", "Al": "4 Ga at 2.62 Å, 4 Ag at 2.98 Å and 4 Ca at 3.50 Å [distorted cuboctahedron]"}, "lowest_mixture_of_other_formulas": [{"formula": "CaGa2Al2", "space_group": "I4/mmm", "share_of_atoms": 0.318, "formation_energy_eV_per_atom": -0.405, "structure_is_from": "the Materials Project"}, {"formula": "Ca3Ag3Ga8", "space_group": "Immm", "share_of_atoms": 0.255, "formation_energy_eV_per_atom": -0.429, "structure_is_from": "OQMD"}, {"formula": "CaAg8Al4", "space_group": "I4/mmm", "share_of_atoms": 0.236, "formation_energy_eV_per_atom": -0.183, "structure_is_from": "OQMD"}, {"formula": "CaGa2", "space_group": "P6_3/mmc", "share_of_atoms": 0.191, "formation_energy_eV_per_atom": -0.601, "structure_is_from": "the Materials Project"}], "energy_above_that_mixture_meV_per_atom": -4}, "structure": {"cell": {"a": 4.221, "c": 11.153}, "sites": [["Ca", "2a", 0, 0, 0], ["Ag", "2c", 0, 0.5, 0.25], ["Ga", "4e", 0, 0, 0.3896], ["Al", "2d", 0, 0.5, 0.75]], "relaxed_in": "r²SCAN", "before_relaxation": {"source": "a calculated one from the Alexandria database", "space_group": "I-4m2", "cell": {"a": 4.211, "c": 11.45}, "sites": [["Ca", "2a", 0, 0, 0], ["Ag", "2c", 0, 0.5, 0.25], ["Ga", "4e", 0, 0, 0.3908], ["Al", "2d", 0, 0.5, 0.75]]}}, "notes_on_the_results": {"notes": ["The relaxed crystal is itself among the listed phases, one from Alexandria.", "No moments survive from a start with parallel spins."]}, "run_times": {"relaxation_and_ground_state": ["The learned potential PET-MAD, first guess at the structure, which DFT may not use (5 atoms): 13 s on 4 vCPUs (AMD EPYC).", "r²SCAN single point, 4 runs (5 atoms): from 6 s (400 k-points, light settings) to 13 s (864 k-points) on 4 vCPUs (AMD EPYC), summing to 37 s.", "r²SCAN relaxation (5 atoms, 400 k-points, 4 steps): 8 s on 4 vCPUs (AMD EPYC).", "r²SCAN single point with band energies (5 atoms, 512 k-points, bands at 187 k-points): 21 s on 4 vCPUs (AMD EPYC).", "Together these used 5.3 vCPU-minutes."]}}